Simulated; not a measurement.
{"formula": "GaVO4", "space_group": "C2/m", "property": "point defect", "of": {"defect": "Cl on O's site", "site": ["O", "4i", 0.1366, 0, 0.9978]}, "method": {"name": "r²SCAN supercell at one k-point, searched from several starting structures in PBEsol, relaxed in VASP, given its energies by single points in our DFT code, corrected for its size, and set against HSE06's band edges", "program": "VASP 6.6.1 for the supercells' structures, with our DFT code for their energies, our DFT code for the band edges and the permittivity, and pydefect 0.10.1 for the correction", "known_error": "Twenty donors' levels were 0.15 eV from measured ones on average, but the seven deeper than 0.1 eV were 0.4 off and the worst 1.4; formation energies were 0.5 eV off for Schottky and Frenkel pairs, nearly all in halides, and a like calculation of neutral oxygen vacancies was 0.8 eV off. All those tests but the oxygen vacancies' had VASP's energies for the supercells, and not our DFT code's. The cells weren't relaxed again in our DFT code, which would usually change the energies only slightly. A capture's relaxation and emission peak are more sensitive to that."}, "notes": ["Only the nearest neighbours are listed, so longer bonds may be left out. In such a compound of V, HSE06's gap may be too wide as well as too narrow, and the levels' depths err with it. The edges' error also passes into the formation energies of charged states, and of those with a shallow or localised carrier.", "The remaining notes are on the crystal's structure and ground state.", "In our tests on thirteen oxides of pentavalent V, the gap in r²SCAN was from 13% narrower than the measured one to 30% wider, and more often wider."], "caution": "Some of these results are doubtful; see the notes after them.", "values": {"host_band_gap_eV": 3.71, "stable_charges": [1, 0], "further_charges_may_be_stable": true, "transition_levels": [{"charges": "+1/0", "above_valence_band_eV": 2.56, "below_conduction_band_eV": 1.15}], "formation_energy_with_fermi_level_at_valence_band_top_eV": {"+1": -0.68, "0": 1.88}, "formation_energy_with_fermi_level_in_mid_gap_eV": 1.17, "growth_for_these_energies": {"favours_the_defect": "most", "chemical_potentials_from_elements_at_0_K_eV": {"Cl": -1.2, "O": -1.43}, "in_equilibrium_with": ["the phases into which the crystal would decompose, in its place", "Cl₂ gas at 1000 K and 1 bar", "solid Ga₂O₃ from the Materials Project", "solid GaV₃O₉ from Alexandria", "solid V₆O₁₃ from the Materials Project"]}, "unpaired_electrons": {"+1": 0, "0": 1}, "capture_of_a_carrier": {"charge_before": 0, "captures": "hole", "zero_phonon_line_eV": 2.56, "relaxation_energy_eV": 0.54, "mean_phonon_energy_meV": 83, "huang_rhys_factor": null, "classical_barrier_to_nonradiative_capture_eV": null, "emission_peak_if_radiative_eV": 2.02, "emission_width_at_300_K_eV": 0.52}}, "structure": {"cell": {"a": 12.028, "b": 3.615, "c": 6.548, "beta": 107.58}, "sites": [["Ga", "4i", 0.1991, 0, 0.3076], ["V", "4i", 0.0996, 0, 0.7348], ["O", "4i", 0.0488, 0, 0.3491], ["O", "4i", 0.1366, 0, 0.9978], ["O", "4i", 0.2557, 0, 0.6515], ["O", "4i", 0.3712, 0, 0.3046]], "relaxed_in": "r²SCAN", "starting_structure": "a calculated one from the Alexandria database"}, "ground_state": {"method": "r²SCAN", "program": "our DFT code", "energy_above_hull_meV_per_atom": 24, "magnetic_order": "none"}, "notes_on_the_results": {"notes": ["Charges from +1 to −1 were calculated, in a supercell of 96 atoms whose images lie 9.8 Å apart. There, at one mean-value k-point, away from Γ, VASP relaxed 13 defect structures with PBEsol, and then, with r²SCAN, the best at each charge that the defect held. A relaxation stops, often at its first step in the second functional, once it is predicted to gain under 4 meV more in the first or 8 meV in the second, and that gain is counted. One that runs out of steps may have up to 50 meV left. The size correction (after Kumagai and Oba) uses a static permittivity of 16 to 75 by axis. Of three sites it is on the one that is lowest at a charge of +1, by 0.66 and 0.97 eV in PBEsol. Its other charges were started only there, and on another site its levels may differ. Of the four sites that O has, only three were calculated.", "Aligned by the mean electrostatic potential, HSE06's valence-band top lies 0.69 eV below r²SCAN's, and its conduction-band bottom 0.50 eV above r²SCAN's, whose gap is 2.53 eV with the supercell's settings. Unless it is said below, a deep level stays put while those edges move, so its depth changes by that edge's shift.", "The formation energies and levels are from single points in our DFT code with r²SCAN, at the same k-point, on the structures that VASP relaxed: the perfect cell's and the defect's at charges of +1 and 0, and also as the trapped electron distorts it. The elements' energies are our DFT code's too, as the chemical potentials are. The structures, the spins, the orbitals that decide which states count and the relaxation that follows a capture are VASP's. So are r²SCAN's own gap and band edges above, and the energy by which the perfect crystal traps a carrier, which therefore compares only roughly with the energies here.", "At a charge of +1, it has 1 Ga at 2.23 Å, 1 V at 2.26 Å and 1 O at 2.67 Å, where O had 1 V at 1.64 Å, 1 Ga at 1.94 Å and 1 O at 2.66 Å, and lies 0.5 Å off the site. At a charge of 0, with one unpaired electron and 76% of the atoms' spin on two V, it has 1 Ga at 2.21 Å and 1 V at 2.28 Å, where O had 1 V at 1.64 Å and 1 Ga at 1.94 Å, and lies 0.5 Å off the site.", "These energies put the crystal 9 meV per atom above its competing phases of other formulas, which is within the functional's error, so it is taken as level with them, which narrows the chemical potentials' range or fixes them.", "At a charge of 0 the defect can capture a hole from the valence-band top, which frees 2.56 eV. The atoms then move, by 1.1 amu^½ Å in mass-weighted distance, and give 0.54 eV to phonons, so the emission peaks at 2.02 eV. Of that relaxation, 0.26 eV is the correction for the cell's size, mostly for the ions' polarisation beyond it. The motion and its forces are only those within the cell. By the forces that set off that motion, the phonons' mean energy is 83 meV. That makes the band 0.50 eV wide at half its height in the cold, and 0.52 eV at 300 K. The classical barrier to capture and the Huang–Rhys factor are too sensitive to the small forces that were left on the initial structure to be given. Any error in HSE06's gap passes into these energies. Stiff modes rule the phonons' mean energy, so a Huang–Rhys factor made from it would be a lower bound. The hole is taken from its band's edge, though by this method it first traps itself in this crystal, by 0.49 eV, which would lower the zero-phonon line by as much. In our tests in GaN, this method's emission peaks were 0.15 to 0.9 eV too low.", "At a charge of −1 the extra electrons spread widely from each of the search's usual starting structures that settled in PBEsol, whose conduction band lies too low. So four distorted starting structures were relaxed again at a k-point where that band lies 0.06 eV higher. None gave a settled structure with those electrons localised in the gap. A DX centre isn't ruled out.", "Cl₂ and O₂ are taken as no richer than at 1000 K and 1 bar, and all else is at 0 K. With the Fermi level less than 0.68 eV above the valence-band top its energy is below zero, so it would form until it had pushed the Fermi level back. The supercell's shape and volume were held, and the strain around this Cl reaches its images, so the formation energies may be too high or too low.", "The remaining notes are on the crystal's structure and ground state.", "The crystal lies 24 meV per atom above another structure of this formula, one built by analogy with a form of InVO₄, in space group Cmcm."]}, "run_times": {"this_property": ["Our DFT code, r²SCAN single point (12 atoms, 80 k-points): 9 s on 4 vCPUs (Intel Xeon).", "Our DFT code, HSE06 single point with band energies (12 atoms, 80 k-points, bands at 7 k-points): 1.8 min on 16 vCPUs (Intel Xeon).", "Our DFT code, r²SCAN single point with band energies (12 atoms, 196 k-points, bands at 4 k-points): 8 s on 4 vCPUs (Intel Xeon).", "Our DFT code, r²SCAN DFPT Γ-point phonons, permittivity and Born charges with their ground state (12 atoms, 108 k-points, further k-points of its own for the field's response): 27 s on 16 vCPUs (AMD EPYC).", "pydefect, finite-size charge corrections, 20 runs: 2 to 4 s each on 4 vCPUs (AMD EPYC), summing to 60 s.", "Our DFT code, r²SCAN single point, 4 runs (96 atoms, 1 k-point): from 44 s (charged cell) to 1.9 min on 4 vCPUs (Intel Xeon), summing to 5.3 min.", "Our DFT code, r²SCAN single point with band energies (12 atoms, 196 k-points, bands at 18 k-points): 25 s on 4 vCPUs (Intel Xeon).", "Its runs, timed or not, include those on the perfect crystal, and any on an element, but not those behind its hull of competing phases."]}}